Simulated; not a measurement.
{"formula": "BaAs3", "space_group": "C2/m", "property": "electric field gradients and quadrupole couplings", "method": {"name": "r²SCAN+rVV10", "program": "dft", "known_error": "In our tests on 74 crystals, 83 quadrupole couplings of various elements lay typically 10% from the measured ones, and within 25% four times in five, though small ones can be far off."}, "notes": ["The gradients are for atoms at rest. Vzz is the tensor's principal value of largest size. A coupling is the size of eQVzz/h, for the isotope's tabulated quadrupole moment Q (Stone, IAEA, INDC(NDS)-0833, 2021). A site's number counts its element's sites in the structure's order."], "caution": "Some of these results are doubtful; see the notes after them.", "values": {"sites": {"Ba": {"Vzz_1e21_V_per_m2": -4.2, "asymmetry": 0.67, "isotope": "137Ba", "quadrupole_coupling_size_MHz": 24.0, "highest_NQR_line_MHz": 12.9}, "As1": {"Vzz_1e21_V_per_m2": -17.2, "asymmetry": 0.08, "Vzz_axis": "at 69° to its shortest bond (to As)", "isotope": "75As", "quadrupole_coupling_size_MHz": 130, "highest_NQR_line_MHz": 64.8}, "As2": {"Vzz_1e21_V_per_m2": -31.0, "asymmetry": 0.51, "Vzz_axis": "at 88° to its shortest bond (to As)", "isotope": "75As", "quadrupole_coupling_size_MHz": 233, "highest_NQR_line_MHz": 122}}}, "structure": {"cell": {"a": 10.165, "b": 7.787, "c": 6.044, "beta": 113.41}, "sites": [["Ba", "4i", 0.1633, 0, 0.3372], ["As", "4i", 0.4953, 0, 0.2028], ["As", "8j", 0.1391, 0.235, 0.8171]], "relaxed_in": "r²SCAN+rVV10", "starting_structure": "a calculated one from the Materials Project"}, "ground_state": {"method": "r²SCAN+rVV10", "program": "dft", "energy_above_hull_meV_per_atom": 0, "magnetic_order": "none"}, "notes_on_the_results": {"notes": ["By Löwdin's projections, As1's p orbital along the axis of Vzz holds 1.30 electrons, and the two across it 0.98 each on average; As2's p orbital along the axis of Vzz holds 1.50 electrons, and the two across it 1.01 each on average. These counts move charge from anions to cations, so they compare only between sites with like neighbours, and to about 0.03 electron. They can explain a change of tens of percent in a gradient, but no smaller one.", "At Ba, a coarser mesh of k-points may change the gradient by up to a quarter, or by 0.04 × 10²¹ V/m² where it is small.", "The remaining notes are on the crystal's structure and ground state.", "Learned potentials relaxed some other structures of this formula and put them higher, and DFT didn't calculate them, so one may still be lower.", "The ground state's bands, in r²SCAN+rVV10, touch or overlap only slightly, and that functional can close a real gap."]}, "run_times": {"this_property": ["r²SCAN+rVV10 single point with electric field gradients, 2 runs (8 atoms): 10 s (891 k-points) and 31 s (1,815 k-points) on 16 vCPUs (AMD EPYC).", "r²SCAN+rVV10 single point (8 atoms, 384 k-points): 16 s on 16 vCPUs (AMD EPYC).", "Together these used 15 vCPU-minutes."]}}